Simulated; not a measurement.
{"series": "cyclo[CCHCH(O)CH2CH2CH]*, on the clean faces of conductors", "what_changes": "the face", "about": "These values are gathered from the members' own records, and the series may have further members that aren't given here. A pair of members is compared in the methods that have both. The methods disagree on it if two put it in opposite orders, each by more than any stated margin, and it's otherwise too close to tell if one is within that margin. Signs are counted likewise. A percentage is null where the mean size is within the margin. Agreement between methods doesn't show that they're right.", "quantities": [{"quantity": "the energy of H2O(g) + 6 CH4(g) → cyclo[CCHCH(O)CH2CH2CH]* + 9.5 H2(g), in eV", "methods_and_checks": ["Plane-wave PAW DFT. rev-vdW-DF2 made the structures and vibrations, from starts that learned potentials proposed, and r²SCAN+rVV10, optB88-vdW and RPBE are single points on those structures. optB88-vdW is close kin to rev-vdW-DF2, so their agreement shows little, and RPBE has no dispersion, so it binds large fragments too weakly. A star marks what is adsorbed. Each fragment is alone in its cell on a clean face, where a film that grows is crowded and rough. Energies are electronic, with no zero-point energy unless they say so. Against 9 binding energies of H, O and small molecules on Ru, Rh and Ir, derived from measurements, the mean absolute error was 0.33 eV (29% of the mean size) in rev-vdW-DF2, 0.49 (43%) in r²SCAN+rVV10, 0.33 (29%) in optB88-vdW and 0.29 (25%) in RPBE. In rev-vdW-DF2, all of them were too strong. RPBE's error is mostly that of NH₃ and two alkanes, which it binds too weakly or not at all. In rev-vdW-DF2, 7 differences between them of over 0.2 eV (0.61 on average) were 25% off, and 100% had the right sign. So rev-vdW-DF2 missed our pass mark (0.2 eV and 25%, with differences under 50% off and 85% right in sign). Trends between faces are barely tested. No measured case had a halogen, a precursor or a large ligand, or was on Mo or a compound."], "members": [{"member": "Ru(0001)", "rev-vdW-DF2": 4.95, "r²SCAN+rVV10": 5.52, "optB88-vdW": 4.98, "RPBE": 7.59}, {"member": "W(110)", "rev-vdW-DF2": 3.51, "r²SCAN+rVV10": 3.95, "optB88-vdW": 3.59, "RPBE": 6.08}], "agreement": {"margin": 0.05, "all methods but RPBE": {"on_each_member's_sign": {"agree": 2, "disagree": 0}, "on_each_pair's_order": {"agree": 1, "disagree": 0}}, "all methods": {"on_each_member's_sign": {"agree": 2, "disagree": 0}, "on_each_pair's_order": {"agree": 1, "disagree": 0}}, "r²SCAN+rVV10 against rev-vdW-DF2": {"on_each_member's_sign": {"agree": 2, "disagree": 0}, "on_each_pair's_order": {"agree": 1, "disagree": 0}, "mean_difference": 0.505, "mean_absolute_difference_as_percent_of_the_mean_size": 11.9, "mean_absolute_difference_in_changes_between_members_as_percent_of_their_mean_size": 9.0}, "optB88-vdW against rev-vdW-DF2": {"on_each_member's_sign": {"agree": 2, "disagree": 0}, "on_each_pair's_order": {"agree": 1, "disagree": 0}, "mean_difference": 0.055, "mean_absolute_difference_as_percent_of_the_mean_size": 1.3, "mean_absolute_difference_in_changes_between_members_as_percent_of_their_mean_size": 3.5}, "RPBE against rev-vdW-DF2": {"on_each_member's_sign": {"agree": 2, "disagree": 0}, "on_each_pair's_order": {"agree": 1, "disagree": 0}, "mean_difference": 2.6, "mean_absolute_difference_as_percent_of_the_mean_size": 61.6, "mean_absolute_difference_in_changes_between_members_as_percent_of_their_mean_size": 4.9}}}]}